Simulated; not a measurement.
{"formula": "LiCaN", "space_group": "Pnma", "property": "large polarons", "method": {"name": "r²SCAN, by Fröhlich's model and Feynman's solution of it, from the band masses, the Born charges and the vibrations at Γ", "program": "dft", "known_error": "In our tests on six simple semiconductors and halides, the electrons' coupling lay within 20% of the value that follows from measurements in five (listed by Devreese, arXiv:cond-mat/0004497) and was half of it in CuCl (whose measured phonon we took from memory), and holes, edges of d or f bands and compounds of Pb, Bi or Po weren't tested."}, "notes": ["Masses are in electron masses, at the polar phonons' energy from each band edge, and α is the Fröhlich coupling. The model leaves out short-range forces, which can trap a carrier whatever its α.", "Here k is in the reciprocal vectors of the cell that is given.", "The remaining notes are on the crystal's structure and ground state.", "The gap in r²SCAN is typically 20 to 30% too narrow, by our tests."], "caution": "Some of these results are doubtful; see the notes after them.", "structure": {"cell": {"a": 8.453, "b": 3.643, "c": 5.507}, "sites": [["Li", "4c", 0.047, 0.25, 0.074], ["Ca", "4c", 0.156, 0.25, 0.5255], ["N", "4c", 0.4075, 0.25, 0.7393]], "relaxed_in": "r²SCAN", "starting_structure": "a calculated one from the Materials Project"}, "values": {"electron_frohlich_coupling": 0.889, "electron_polaron_binding_meV": 58, "electron_polaron_mass_m_e": 0.38, "hole_frohlich_coupling": 2.69, "hole_polaron_binding_meV": 181, "hole_polaron_mass_m_e": 5.0, "mean_longitudinal_polar_phonon_meV": 65}, "ground_state": {"method": "r²SCAN", "program": "dft", "energy_above_hull_meV_per_atom": 0, "magnetic_order": "none"}, "notes_on_the_results": {"notes": ["ε∞ is 5.28 and ε₀ is 12.1, and 1/ε∞ − 1/ε₀, as a mean over directions, is 0.107. The longitudinal polar modes that screen most lie between 47 and 73 meV.", "Electrons, at Γ: the conductivity mass is 0.32, and α uses ⟨√m⟩² = 0.32. Summed over the polar modes, α is 0.89, and with a mean phonon of 65 meV the length √(ħ/2mω) is 13.5 Å. The polaron is bound by 58.1 meV, and its mass is 0.38.", "Holes, at Γ: the conductivity mass is 2.5, and α uses ⟨√m⟩² = 3.0. Summed over the polar modes, α is 2.69, and with a mean phonon of 65 meV the length √(ħ/2mω) is 4.4 Å. The polaron is bound by 181 meV, and its mass is 5.0. With the band's anisotropy, the coupling is taken to add to the polaron's mass as α = 3.28 would in a round band. By direction and band, the masses run from about 1.3 to 9.9 or more, so one mass stands for them only roughly. So heavy a carrier, with so short a length, may really be a small polaron, which this model doesn't describe. Another valley at a point near k = (0, 0.38, 0.24), 0.11 eV further from the gap, is left out."]}, "run_times": {"this_property": ["r²SCAN DFPT Γ-point phonons, permittivity and Born charges with their ground state (12 atoms, 96 k-points, further k-points of its own for the field's response): 23 s on 16 vCPUs (AMD EPYC).", "r²SCAN single point with band energies, 4 runs (12 atoms, 48 k-points): from 7 s (bands at 10 k-points) to 10 s (bands at 56 k-points) on 4 vCPUs (AMD EPYC), summing to 32 s.", "Together these used 8.3 vCPU-minutes."]}}